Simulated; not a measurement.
{"series": "The residual resistivity of W (bcc) with Nb on sites of W", "what_changes": "their number", "about": "These values are gathered from the members' own records, and the series may have further members that aren't given here. A pair of members is compared in the methods that have both. The methods disagree on it if two put it in opposite orders, each by more than any stated margin, and it's otherwise too close to tell if one is within that margin. Signs are counted likewise. A percentage is null where the mean size is within the margin. Agreement between methods doesn't show that they're right.", "quantities": [{"quantity": "the residual resistivity, in µΩ·cm", "methods_and_checks": ["The Kubo–Greenwood formula on plane-wave DFT in VASP, with our own extrapolation from an added scattering rate η to none, in three random supercells of about 200 sites, with their atoms at rest after relaxations by a learned potential and then PBEsol. The cells' scatter leaves a value unsure by several per cent or more, in all the methods alike, so close members' order is unsure. We didn't calculate whether a crystal would hold so much disorder. We compared about 680 of our results with about 3 defects for each 100 sites, in PBEsol, with the dilute limit by another method and program, which they needn't match exactly. In hosts with ample carriers, about 530 defects with no spin gave a median of 0.99 times that limit, with four fifths between 0.78 and 1.22 times, and all between 0.3 and 2.5. Another 70 weak scatterers, whose limit is under 5 µΩ·cm, gave 0.8 to 2.3 times, and 34 that were run with spin 0.2 to 1.9. In semimetals and other hosts with few carriers, 46 gave 0.1 to 3.3 times. That leaves out the cases that we call unresolved and ten whose guests lay in another place, and no larger amount was compared. The functionals share these errors, so their spread is no bound on them. This method narrowly passed its lab check on crystals. r²SCAN (or PBEsol, for three with moments) was off by a factor of 1.32 on average, where our limit for passing is 1.35, against the measured residual resistivities of 21 crystals with 2 to 26% of vacancies or solutes. It gave 0.6 to 1.3 times the measured value, but 3.5 times for one nitride whose perfect crystal is unstable. It put in the right order all ten pairs that differ only in amount, and whose measured values differ by over 20%. None had interstitials or exchanged atoms, and none was of NiAl, TiN, Ru, Mo, Rh or Ir."], "members": [{"member": "6.0 for each 100 of all its sites", "note": "In r²SCAN, PBEsol and LDA a higher range of η moves the value by over 20%. Spin–orbit coupling, which these values lack, raised the resistivity of a lone defect of their sort by 45% in our other runs.", "r²SCAN": 1.5, "PBEsol": 1.5, "LDA": 1.5}, {"member": "12.0 for each 100 of all its sites", "note": "In r²SCAN, PBEsol and LDA a higher range of η moves the value by over 20%. Spin–orbit coupling, which these values lack, raised the resistivity of a lone defect of their sort by 45% in our other runs.", "r²SCAN": 3.9, "PBEsol": 3.3, "LDA": 3.1}, {"member": "25.0 for each 100 of all its sites", "note": "Spin–orbit coupling, which these values lack, raised the resistivity of a lone defect of their sort by 45% in our other runs.", "r²SCAN": 5.8, "PBEsol": 5.3, "LDA": 5.1}], "agreement": {"margin": 2.0, "all methods": {"on_each_member's_sign": {"agree": 2, "disagree": 0, "too_close_to_tell": 1}, "on_each_pair's_order": {"agree": 1, "disagree": 0, "too_close_to_tell": 2}}, "PBEsol against r²SCAN": {"on_each_member's_sign": {"agree": 2, "disagree": 0, "too_close_to_tell": 1}, "on_each_pair's_order": {"agree": 1, "disagree": 0, "too_close_to_tell": 2}, "mean_difference": -0.367, "mean_absolute_difference_as_percent_of_the_mean_size": 9.8, "mean_absolute_difference_in_changes_between_members_as_percent_of_their_mean_size": 14.0}, "LDA against r²SCAN": {"on_each_member's_sign": {"agree": 2, "disagree": 0, "too_close_to_tell": 1}, "on_each_pair's_order": {"agree": 1, "disagree": 0, "too_close_to_tell": 2}, "mean_difference": -0.5, "mean_absolute_difference_as_percent_of_the_mean_size": 13.4, "mean_absolute_difference_in_changes_between_members_as_percent_of_their_mean_size": 18.6}}}]}